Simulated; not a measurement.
{"film": "amorphous In–Ga–Zn oxide (In:Ga:Zn = 5:1:3)", "defect": "one added H", "method": "Plane-wave PAW DFT in VASP 6.6.1, with the potentials In_d, Ga_d_GW, Zn, O and H, at 450 eV, in a periodic amorphous cell of about 72 metal atoms, made self-consistent at the one k-point (¼, ¼, ¼). Each run begins with a rough one in PBEsol, which in a charged cell gives a BRMIX warning, as it starts from neutral atoms. Every run is a single point at a structure that r²SCAN relaxed in our DFT code, in a cell that a learned potential had quenched. A defect's structure is a minimum from a search about one site. It needn't be the lowest there, nor its charge the stable one. The cell has one defect for about 100 O, and a uniform background cancels any charge. Its O are matched to the perfect film's by the least movement, which also names any vacant site, and a distance from the defect is from the nearest of that site and its H. r²SCAN and LAK are meta-GGAs, and HSE06 is a screened hybrid. A shift is a core electron's binding energy, as XPS sees it, less its element's mean in the perfect cell. An initial-state shift has no hole, and is that of the depth of r²SCAN's 1s level, for the metals too. A shift with the hole comes from the cost in total energy of taking an electron from one atom's O 1s, In 3d, Ga 2p or Zn 2p shell and out of the cell, while the valence electrons relax, without spin, and the atoms and the other core electrons are held. That cost less the 1s level's depth is set against its mean over eight O, or two atoms of that metal, drawn at random from the perfect cell, and the difference is added to the initial-state shift. A defect's cell is aligned with the perfect one on the levels of the half of the atoms that lie furthest from the defect. The atoms described are any hydroxyl's O, the nearest metal to any H on metal and, where electrons are trapped, the nearby metal or pair of metals whose spheres gain most s electrons in r²SCAN. Beside an H, those must also match the metals that hold the electrons in our DFT code. If that leaves no O or no metal, the most changed one is added, which is that within 4 Å whose 1s level the defect moves most, up or down. In, Ga and Zn count as bonded to O within 2.65, 2.35 and 2.5 Å, and to H within 2.45, 2.2 and 2.25, and H to O within 1.3.", "film's_making": "The film is modelled by 6 cubic, periodic and stoichiometric cells of 168 atoms, with no surface and no hydrogen of their own. A learned potential cooled each from a melt, at 10 K/ps from 1,900 to 700 K, at no pressure. 2 more of this film's cells were dropped for beginning to crystallise. r²SCAN relaxed the cells to zero pressure, though a cube keeps a shear stress of about 1 GPa, and aged them: it put a vacancy (neutral, and +2) or a proton at each O, or a hydride beside each metal atom, relaxed, undid that and relaxed again, and kept any form that was over 0.04 eV lower with no O–O or metal–metal bond. A wider search can still find lower ones. A sputtered or ALD film isn't made so, and its structure may differ.", "known_errors": "An initial-state shift can have the wrong sign beside a defect: in our first 450 or so defects, r²SCAN's hole added 0.4 to 1.0 eV at a hydroxyl, and took 0.3 to 1.0 eV from a metal with trapped electrons, 0.2 ± 0.1 from a hydride's metal and 0.1 ± 0.2 from an O beside a vacancy. Beside a charged defect that was alone, with no free carriers, the shifts would be roughly 0.2 eV higher for each positive charge and lower for each negative one, which can be 100% of them, and that isn't added. The few drawn atoms leave the zero of the shifts with a hole unsure by about 0.04 eV, or 8% of a shift of 0.5 eV. In five defects' cells, a cutoff of 600 eV or four k-points moved r²SCAN's shifts by at most 0.01 eV, or 2% of their mean size. Between gases, such shifts were within about 5% of those of PySCF with all electrons, though each metal had only two or three gases. No larger cell was tried, and no second code has repeated a film.", "lab_check": "Against hydroxyls' measured O 1s shifts in eight crystalline hydroxides and oxyhydroxides, r²SCAN's were 14% (0.16 eV) off on average, mostly too small, which passes our bar of 25%. LAK's and HSE06's were 12% off. In amorphous InGaZnO₄, ZnGa₂O₄ and ZnAl₂O₄, seven separations of O 1s from a metal's line, less the same in that metal's own oxide, were 92% (0.23 eV) off in r²SCAN, which misses that bar, though the sources themselves scatter by 0.1 to 0.3 eV. The shifts of metal–metal bonds in GaSe and InSe had the right sign and were 33% too small, but are too few for a test. No shift at a vacancy or a hydride was checked.", "series": "XPS shifts: added H atoms in amorphous In–Ga–Zn oxide (In:Ga:Zn = 5:1:3)", "cell": {"name": "cell 3, site 164", "atoms_with_no_defect": "In40 Ga8 Zn24 O96", "side_Å": 12.96, "film's_density_g/cm³": 6.31}, "charge": "+1", "hydrogen_is": "a hydroxyl", "atoms_within_4_Å_of_the_defect_or_described_below,_by_their_numbers_in_this_cell,_xyz_in_Å": "H 168: 0.00 0.00 0.00; O 131: 0.51 -0.85 0.12; O 155: -1.09 1.19 0.25; Zn 65: -1.61 0.30 -1.61; In 29: -1.14 -1.99 1.14; O 101: -2.37 -1.16 -0.28; In 21: 2.16 -0.46 1.53; O 113: -0.03 1.34 -2.38; In 7: -1.09 1.13 2.36; In 28: -0.31 2.78 -0.72; O 84: 1.03 1.21 2.46; In 17: 1.46 -2.62 -1.14; O 104: -0.81 -0.97 2.96; O 164: 3.08 -1.60 -0.10; Zn 69: 1.55 0.33 -3.11; O 111: -0.13 -3.55 0.10; O 140: 3.28 1.20 0.96; O 72: 1.72 -2.51 2.04; O 139: 1.65 3.34 -0.23; Zn 51: 2.12 2.61 1.64; O 85: -2.03 -0.99 -3.09; In 26: -3.80 0.31 0.37; Zn 62: 3.03 2.20 -0.85; O 102: -3.13 0.75 2.26; O 166: 2.48 -1.48 -2.67; O 135: -3.43 1.27 -1.56", "atoms": [{"line": "O 1s of atom 131", "is": "a hydroxyl's O", "neighbours_(and_how_many_O_each_metal_has)": "In at 2.21 Å (6 O), In at 2.25 Å (5 O), In at 2.37 Å (6 O); H at 1.000 Å", "from_the_defect_Å": 1.0, "in_the_perfect_film": "Zn at 1.99 Å (5 O), In at 2.16 Å (5 O), In at 2.18 Å (6 O), In at 2.28 Å (5 O)", "moved_from_there_Å": 0.32, "initial-state_shift_in_r²SCAN_eV": 0.41, "of_which_the_change_from_the_perfect_film_eV": 0.6, "shift_with_the_hole_eV": {"r²SCAN": 0.88, "LAK": 1.03, "HSE06": 0.89}}, {"line": "In 3d of atom 26", "is": "the most changed metal within 4 Å", "neighbours": "O at 2.06, 2.15, 2.18, 2.20 and 2.23 Å; nearest metal Zn at 2.95 Å", "from_the_defect_Å": 3.83, "in_the_perfect_film": "O at 2.07, 2.13, 2.20, 2.27, 2.29 and 2.31 Å; nearest metal Zn at 2.98 Å", "moved_from_there_Å": 0.34, "initial-state_shift_in_r²SCAN_eV": -0.08, "of_which_the_change_from_the_perfect_film_eV": 0.33, "shift_with_the_hole_eV": {"r²SCAN": -0.13, "LAK": -0.12, "HSE06": -0.15}}], "other_atoms_within_4_Å": {"columns": "the atom (and its neighbours), its distance from the defect in Å, its initial-state shift in r²SCAN, and the change in that from the perfect film, in eV", "rows": ["O 155 (In2Zn, was In3Zn) 1.63 -0.41 -0.04", "Zn 65 (5 O) 2.30 -0.23 0.19", "In 29 (5 O) 2.57 -0.04 0.09", "O 101 (In2Zn2) 2.65 -0.50 0.20", "In 21 (6 O, was 5 O) 2.69 0.11 -0.05", "O 113 (InZn3) 2.74 0.01 0.04", "In 7 (5 O) 2.83 -0.29 -0.02", "In 28 (5 O) 2.89 -0.28 -0.04", "O 84 (In2Zn2) 2.93 -0.01 -0.19", "In 17 (6 O) 3.21 0.48 0.25", "O 104 (In3Zn) 3.22 0.10 0.08", "O 164 (In3Ga) 3.47 -0.30 0.01", "Zn 69 (5 O) 3.49 -0.09 0.03", "O 111 (In4) 3.55 0.31 0.21", "O 140 (In2Zn2) 3.62 -0.04 -0.04", "O 72 (In3Zn) 3.67 -0.20 -0.12", "O 139 (InZn3) 3.74 0.41 0.00", "Zn 51 (4 O) 3.74 0.06 -0.09", "O 85 (In2Zn2) 3.83 0.20 -0.07", "Zn 62 (4 O) 3.84 0.22 -0.01", "O 102 (In3) 3.93 -0.58 0.33", "O 166 (InGaZn2) 3.94 0.01 0.10", "O 135 (InZn3, was InZn2) 3.98 -0.40 0.18"]}, "initial-state_shifts_in_r²SCAN_of_the_cell's_95_O_other_than_a_hydroxyl's": {"mean_change_from_the_perfect_film_of_the_14_within_4_Å_eV": 0.05, "greatest_eV": {"here": 0.79, "at_the_same_sites_in_the_perfect_film": 0.79}, "number_over_+0.8_eV": {"here": 0, "at_the_same_sites_in_the_perfect_film": 0}}, "rough_addition_to_the_shifts_beside_the_defect_if_it_were_alone,_with_no_background_or_free_carriers,_as_a_point_charge_in_the_film's_calculated_static_permittivity_eV": 0.18, "mean_seconds_for_one_hole_on_16_vCPUs,_with_the_last_two_starting_from_r²SCAN's_orbitals": {"the start in PBEsol": 306, "r²SCAN": 512, "LAK": 578, "HSE06": 2890}, "run_times": ["r²SCAN ground state, with core levels and field gradients, in VASP, 2 runs (168 to 169 atoms): 543 to 805 s each on 16 vCPUs (Intel Xeon).", "single points with a core hole in r²SCAN, then LAK, then HSE06, in VASP, 2 runs (169 atoms): 3,631 to 4,949 s each on 16 vCPUs (AMD EPYC, Intel Xeon).", "LAK ground state, with core levels and field gradients, in VASP (169 atoms): 2,947 s on 16 vCPUs (AMD EPYC).", "HSE06 ground state, with core levels and field gradients, in VASP (169 atoms): 2,528 s on 16 vCPUs (Intel Xeon)."]}